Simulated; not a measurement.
{"formula": "MgFe2Al10", "space_group": "Cmcm", "property": "relaxed structure and formation energy", "method": {"name": "r²SCAN", "program": "dft", "known_error": "On magnetic metals in our tests, it missed measured formation enthalpies by 0.08 eV per atom and volumes by 2% on average. Its competing phases and elements may have used any of our builds. Put on one zero, their energies agreed within 0.13 meV per atom in nine of ten, but about one magnetic run in fifty ended in another state."}, "notes": ["A learned potential took the relaxation's first steps, and DFT finished it. No distortion of lower symmetry was looked for, except any that an order of spins or orbitals brings, so the crystal may be unstable against one.", "The hull is built from a list of measured and predicted phases of these elements, in the same method. Most of those were relaxed by a learned potential and then loosely by DFT, which in a few left the potential's cell as it was.", "In our tests the cohesive energies of 22 transition metals missed by 0.4 eV per atom on average, and a compound carries its elements' errors in proportion.", "The states at the Fermi level are averaged over about 0.1 eV.", "A label such as Al1 counts that element's sites, in the structure's order.", "The formation energy is relative to hcp Mg, ferromagnetic bcc Fe and fcc Al.", "Our list of phases has no other structure of this formula, so none was compared.", "r²SCAN puts the magnetic metals Cr, Fe and Co too low in energy beside many of their compounds, so one that has been made can seem unstable, most of all where that element is among its competing phases. In our tests, the formation energies of CoSb, Co₂P, Zr₂Co, HfCo₂, FeGe, FeSi and Cr₃Si lay about 0.1 to 0.2 eV per atom above measured ones, but those of Pt's alloys with Cr or Fe (CrPt₃, FePt, FePt₃ and Fe₃Pt) lay about as far below.", "r²SCAN can give a metal moments that are too large, or that the real one lacks, and can choose the wrong order."], "values": {"formation_energy_eV_per_atom": -0.122, "energy_above_hull_meV_per_atom": 25, "cohesive_energy_eV_per_atom": 3.73, "band_gap_eV": 0.0, "states_at_fermi_level_per_eV_per_atom": 0.26, "unenhanced_sommerfeld_coefficient_mJ_per_K2_per_mol_of_atoms": 0.61, "density_g_per_cm3": 3.42, "volume_Å3_per_atom": 15.18, "magnetic_order": "antiferromagnetic", "kind_of_order_is_decided_in_this_method": true, "net_moment_μB_per_formula_unit": 0.0, "dimensions_of_bonding": 3, "is_polar": false, "nearest_neighbours_Å": {"Fe–Al": 2.48, "Al–Al": 2.56, "Mg–Al": 3.03}, "neighbours": {"Mg": "14 Al at 3.03 to 3.28 Å and 4 Fe at 3.36 Å", "Fe": "10 Al at 2.48 to 2.67 Å and 2 Mg at 3.36 Å [icosahedron]", "Al1": "2 Fe at 2.52 Å, 8 Al (4 at 2.66, 2 at 2.74 and 2 at 2.75 Å) and 2 Mg at 3.28 Å", "Al2": "8 Al at 2.56 to 2.98 Å, 2 Fe at 2.59 Å and 2 Mg at 3.04 and 3.11 Å", "Al3 and Al5": "8 Al at 2.56 to 2.91 Å, 2 Fe at 2.48 to 2.57 Å and 1 Mg at 3.03 to 3.05 Å", "Al4": "9 Al at 2.58 to 2.98 Å, 2 Fe at 2.67 Å and 1 Mg at 3.08 Å"}, "lowest_mixture_of_other_formulas": [{"formula": "Fe4Al13", "space_group": "C2/m", "share_of_atoms": 0.654, "formation_energy_eV_per_atom": -0.221, "structure_is_from": "the Materials Project"}, {"formula": "MgAl2", "space_group": "P6_3/mmc", "share_of_atoms": 0.231, "formation_energy_eV_per_atom": -0.012, "structure_is_from": "the Materials Project"}, {"formula": "Al", "share_of_atoms": 0.115}], "energy_above_that_mixture_meV_per_atom": 25}, "structure": {"cell": {"a": 8.895, "b": 10.054, "c": 8.824}, "sites": [["Mg", "4c", 0, 0.1304, 0.25], ["Fe", "8d", 0.25, 0.25, 0], ["Al", "8e", 0.2305, 0, 0], ["Al", "8f", 0, 0.1474, 0.5943], ["Al", "8f", 0, 0.3723, 0.0407], ["Al", "8g", 0.1541, 0.6277, 0.25], ["Al", "8g", 0.2214, 0.3591, 0.25]], "relaxed_in": "r²SCAN", "before_relaxation": {"source": "a calculated one from the Alexandria database", "space_group": "Cmcm", "cell": {"a": 8.975, "b": 10.05, "c": 8.875}, "sites": [["Mg", "4c", 0, 0.1297, 0.25], ["Fe", "8d", 0.25, 0.25, 0], ["Al", "8e", 0.2306, 0, 0], ["Al", "8f", 0, 0.1454, 0.5938], ["Al", "8f", 0, 0.3714, 0.0386], ["Al", "8g", 0.1537, 0.6279, 0.25], ["Al", "8g", 0.2191, 0.358, 0.25]]}}, "run_times": {"relaxation_and_ground_state": ["The learned potential PET-OMat, first guess at the structure, which DFT may not use (26 atoms): 11 s on 4 vCPUs (AMD EPYC).", "r²SCAN single point, 2 runs (26 atoms, 32 k-points, spin-polarised): 22 to 37 s each on 4 vCPUs (AMD EPYC).", "r²SCAN single point, 27 runs: from 7 s (26 atoms, 128 k-points, light settings) to 65 s (26 atoms, 128 k-points, spin-polarised, light settings) on 16 vCPUs (AMD EPYC), summing to 13 min.", "r²SCAN relaxation, 8 runs (spin-polarised): from 31 s (26 atoms, 108 k-points, 5 steps) to 71 s (26 atoms, 240 k-points, 6 steps) on 16 vCPUs (AMD EPYC), summing to 6.3 min.", "r²SCAN single point with band energies (52 atoms, 120 k-points, bands at 63 k-points, spin-polarised): 95 s on 16 vCPUs (AMD EPYC).", "Together these used 5.6 vCPU-hours."]}}